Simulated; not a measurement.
{"formula": "Y2Ga2Al", "space_group": "Immm", "property": "electric field gradients and quadrupole couplings", "method": {"name": "r²SCAN", "program": "dft", "known_error": "In our tests on 74 crystals, none a known magnet or with a U, 83 quadrupole couplings lay typically 10% from the measured ones, but small ones can be far off, and in four salts with nearly degenerate d orbitals Fe's Mössbauer splittings were mostly 1.6 to 3 times too large."}, "notes": ["The gradients are for atoms at rest. Vzz is the tensor's principal value of largest size. A coupling is the size of eQVzz/h, for the isotope's tabulated quadrupole moment Q (Stone, IAEA, INDC(NDS)-0833, 2021).", "The gradients are those of the magnetic state, whose order, uneven filling of the orbitals or slight distortion can give a site a gradient or an asymmetry that the structure's symmetry forbids. Where it makes a site's atoms differ, the largest is given. An NQR line leaves out the hyperfine field of that order, which would split it."], "caution": "Some of these results are doubtful; see the notes after them.", "structure": {"cell": {"a": 4.105, "b": 5.863, "c": 9.058}, "sites": [["Y", "4i", 0, 0, 0.29], ["Ga", "4g", 0, 0.2774, 0], ["Al", "2b", 0, 0.5, 0.5]], "relaxed_in": "r²SCAN", "starting_structure": "a calculated one from the Alexandria database"}, "values": {"sites": {"Y": {"Vzz_1e21_V_per_m2": -0.65, "asymmetry": 0.82}, "Ga": {"Vzz_1e21_V_per_m2": -7.48, "asymmetry": 0.53, "isotope": "69Ga", "quadrupole_coupling_size_MHz": 30.9, "highest_NQR_line_MHz": 16.2}, "Al": {"Vzz_1e21_V_per_m2": 0.7, "asymmetry": 0.86, "Vzz_axis": "along b", "isotope": "27Al", "quadrupole_coupling_size_MHz": 2.47, "highest_NQR_line_MHz": 0.667}}}, "ground_state": {"method": "r²SCAN", "program": "dft", "energy_above_hull_meV_per_atom": 53, "magnetic_order": "ferromagnetic"}, "notes_on_the_results": {"notes": ["By Löwdin's projections, Al's p orbital along the axis of Vzz holds 0.72 electrons, and the two across it 0.79 each on average. These counts move charge from anions to cations, so they compare only between sites with like neighbours, and to about 0.03 electron. In our tests an imbalance of under 0.2 electron followed the gradient poorly.", "At Y and Ga, a coarser mesh of k-points may change the gradient by up to a quarter, or by 0.04 × 10²¹ V/m² where it is small.", "Where the asymmetry is near 1, Vzz's sign and axis say little.", "The remaining notes are on the crystal's structure and ground state.", "Another structure of this formula, one from Alexandria in space group P4/mbm, lies 50 meV per atom below the crystal.", "DFT often gives a metal weak moments that the real one lacks, so this one's may not be real."]}, "run_times": {"this_property": ["r²SCAN single point with electric field gradients, 2 runs (5 atoms, spin-polarised): 31 s (1,728 k-points) and 2.1 min (3,645 k-points) on 16 vCPUs (Intel Xeon).", "r²SCAN single point (5 atoms, 864 k-points, spin-polarised): 83 s on 4 vCPUs (Intel Xeon).", "Together these used 47 vCPU-minutes."]}}